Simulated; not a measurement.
{"step": "H in the O vacancy → the vacancy + H on a nearby anion, in a cell of charge +1", "site": "a vacancy of O", "place": "1.3 Å into the amorphous HfO₂ from interface 1, amorphous La₂O₃ under amorphous HfO₂", "stack": "amorphous La₂O₃ on amorphous HfO₂", "series": ["the step H in the O vacancy → the vacancy + H on a nearby anion, in a cell of charge +1, at the O vacancy of amorphous HfO₂ in a stack of amorphous La₂O₃ on amorphous HfO₂, by its depth at interface 1, amorphous La₂O₃ under amorphous HfO₂"], "model": "The clean cell has 210 atoms and is 11.0 × 11.0 Å in the plane. It repeats 13 Å of amorphous La₂O₃ and 12 Å of amorphous HfO₂, with no vacuum. The periodic stack has 13 Å of amorphous La₂O₃ and 12 Å of amorphous HfO₂, with two abrupt interfaces and no hydrogen. Both glasses were melted and quenched together, with walls to keep their cations from mixing, on the learned potential NEP89, and then annealed on the learned potential PET-MAD, while a restraint kept the layers from polarising along the normal. This one was chosen from 8 that r²SCAN relaxed, by their energies, gaps, built-in fields and odd coordinations. r²SCAN aged it by keeping whichever of 280 local disturbances lowered it, and relaxed its atoms and its period at a fixed area. It is one model of many possible local structures.", "method": "Plane-wave PAW DFT in our DFT code, with waves that fade out about a cutoff of 510 eV and end at 561, the one k-point (¼, ¼, ¼) and 0.01 eV of Gaussian smearing. A model of springs sketched routes for this step, with its possible partners and the sides from which they meet. A learned potential followed those, and proposed 4 routes. The meta-GGA r²SCAN took a single point at each one's top, and relaxed the ends of each, with all atoms free in a fixed lattice. It ran a climbing-image nudged elastic band of five inner images on 3 of them, and the one with about the lowest top is given, with a preference for the named bonds and for low ends. That path dipped under an end, so it was run again from the dip. The screened hybrid HSE06 then relaxed that route's ends and band again. The values in the double range-separated hybrid HISS are single points on HSE06's structures. A charge's periodic images are removed by this study's own solution of Komsa and Pasquarello's model for layered dielectrics. A band edge is the bulk's in the same functional, lined up by the potential in its layer. Every functional's start, top and end were solved with a search for lower electronic states. This is one step at one site of one model, and another mechanism can be lower. The energies have no vibrations, tunnelling or temperature.", "known_errors": "Against 10 measured activation energies of H₂'s reaction with dangling bonds and of the H's loss, with zero-point terms, HSE06 was 0.35 eV off on average (16% of their size). That missed our marks, but beat predicting no change between like cases. The others' mean misses were: HISS 0.36 eV (17%), r²SCAN 0.39 eV (18%). At the Si and Ge of a channel, its barriers counted from H₂ in the gas were on average 0.33 eV too low (21%), and its energies to free an H atom 0.48 eV too high (18%). Some of the measured barriers count from H₂ dissolved in the oxide, which could move that first error by 0.1 eV (6%) either way. Those are all in Si, SiGe, SiC or SiO₂, and no other material's, passivant's or step's energy was checked. In 162 cases drawn at random, a wider search from another seed found a top over 0.1 eV lower in r²SCAN for 11, by up to 1.05 eV (65% of its barrier). In 124 cases, VASP's r²SCAN barrier on the same structures differed by 0.01 eV on average (0.9%).", "notes": ["In r²SCAN another route's end, with the products placed otherwise, lies 0.13 eV under this one's, so the barrier from there is that much higher.", "The two paths differ in whether Hf114–O210 changes, so some of the functionals' spread may come from that."], "conventions": "The reaction energy is the end's less the start's. Each is this route's own local minimum, with the reactants or the products side by side, and their lowest form can lie well under it. Atoms keep their numbers in the clean stack, but for added ones and the site's own H, which follow those, and z runs across the layers. Each near atom is given in one periodic image, so a bond may cross the cell's edge. An IAO charge is an atom's charge in our DFT code's intrinsic atomic orbitals. This thin cell's gap is wider than the bulk's, so it can hold a carrier on atoms that it would leave in a thick layer.", "bonds_in_HSE06": {"broken": ["La22–H211", "Hf92–H211", "Hf97–H211"], "formed": ["La17–H211", "O58–H211", "Hf114–O210"]}, "barrier_eV": {"HSE06": 2.53, "HISS": 2.76, "r²SCAN": 2.5}, "reverse_barrier_eV": {"HSE06": 0.57, "HISS": 0.73, "r²SCAN": 0.42}, "reaction_energy_eV": {"HSE06": 1.96, "HISS": 2.04, "r²SCAN": 2.07}, "agreement_of_the_functionals": {"spread_of_the_barrier": "0.26 eV, or 10% of HSE06's barrier", "all_give_the_reaction_energy_one_sign": true}, "paths": {"HSE06": {"distance_along_it_angstrom": [0.0, 0.63, 1.52, 2.21, 2.94, 4.22, 4.34], "uncorrected_energy_eV": [0.0, 0.02, 0.19, 0.86, 2.55, 1.97, 1.97], "lengths_angstrom": {"La17–H211": [4.68, 4.42, 3.85, 3.33, 2.95, 2.6, 2.6], "La22–H211": [2.62, 2.63, 2.91, 3.43, 3.93, 4.3, 4.32], "O58–H211": [3.39, 3.16, 2.68, 2.14, 1.26, 0.98, 0.98], "Hf92–H211": [2.29, 2.22, 2.39, 2.52, 2.69, 3.05, 3.06], "Hf97–H211": [2.25, 2.54, 3.33, 3.97, 4.47, 4.98, 5.0], "Hf114–O210": [2.85, 2.91, 2.83, 2.71, 2.57, 2.49, 2.49], "Hf114–H211": [2.5, 2.33, 2.07, 1.97, 2.07, 2.61, 2.62]}}, "r²SCAN": {"distance_along_it_angstrom": [0.0, 0.78, 1.46, 2.16, 2.99, 3.7, 4.43], "uncorrected_energy_eV": [0.0, 0.02, 0.12, 0.67, 2.51, 2.17, 2.08], "lengths_angstrom": {"La17–H211": [4.68, 4.32, 3.91, 3.41, 2.95, 2.66, 2.61], "La22–H211": [2.63, 2.65, 2.84, 3.33, 3.93, 4.18, 4.31], "O58–H211": [3.4, 3.09, 2.74, 2.24, 1.24, 0.98, 0.98], "Hf92–H211": [2.28, 2.21, 2.36, 2.52, 2.73, 2.92, 3.06], "Hf97–H211": [2.25, 2.64, 3.22, 3.86, 4.47, 4.79, 4.98], "Hf114–H211": [2.52, 2.3, 2.11, 1.97, 2.08, 2.47, 2.62]}}}, "hydrogen's_vibrations_in_r²SCAN": {"moving_atoms_with_all_others_held": ["H211"], "harmonic_modes_per_cm": {"start": [699, 957, 1039], "top": ["1248i", 929, 1389], "end": [629, 949, 3340]}, "zero_point_energy_to_add_eV": {"barrier": {"H": -0.023, "D": -0.016}, "reverse_barrier": {"H": -0.161, "D": -0.114}, "reaction_energy": {"H": 0.138, "D": 0.098}}}, "rates": {"about": "Estimates as (kT/h) exp(−barrier/kT), with any zero-point term above, and with no entropy or tunnelling. They are for atoms that already lie as at that end, so the supply of a reactant isn't in them. A barrier under 0.15 eV has none, nor has a path with no top between its ends, or an end that is held or that lies over a dip. The isotope ratio is from the harmonic partition functions of the modes above. An error of 0.1 eV is a factor of 18 at 125 °C, and of 6 at 400 °C.", "forward at 125 °C": {"log10_per_second": {"HSE06": -18.8, "HISS": -21.7, "r²SCAN": -18.4}, "spread_in_decades": 3.3, "rate_over_that_with_D_for_every_moving_H": 1.4}, "forward at 400 °C": {"log10_per_second": {"HSE06": -5.6, "HISS": -7.3, "r²SCAN": -5.4}, "spread_in_decades": 1.9, "rate_over_that_with_D_for_every_moving_H": 1.4}, "reverse at 125 °C": {"log10_per_second": {"HSE06": 7.7, "HISS": 5.7, "r²SCAN": 9.6}, "spread_in_decades": 3.9, "rate_over_that_with_D_for_every_moving_H": 4.3}, "reverse at 400 °C": {"log10_per_second": {"HSE06": 10.1, "HISS": 8.9, "r²SCAN": 11.2}, "spread_in_decades": 2.3, "rate_over_that_with_D_for_every_moving_H": 2.5}}, "electrons_in_HSE06": {"gap of amorphous La₂O₃, eV": 4.72, "start": {"iao_charges": {"H211": -0.34, "Hf97": 1.5, "Hf92": 1.47, "Hf114": 1.49, "La22": 0.95, "O58": -0.74}, "localised orbitals over the valence edge of amorphous La₂O₃": [{"eV": 4.76, "spin": "both", "filling": 0.0, "largest_shares": {"Hf97": 0.14, "H211": 0.13, "Hf92": 0.08, "Hf114": 0.04}}]}, "top": {"iao_charges": {"H211": 0.1, "Hf97": 1.48, "Hf92": 1.39, "Hf114": 1.3, "La22": 0.92, "O58": -0.73}, "localised orbitals over the valence edge of amorphous La₂O₃": [{"eV": 2.41, "spin": "both", "filling": 1.0, "largest_shares": {"H211": 0.31, "O58": 0.14, "Hf114": 0.12, "Hf92": 0.07}}, {"eV": 4.58, "spin": "both", "filling": 0.0, "largest_shares": {"Hf97": 0.16, "Hf92": 0.14, "O134": 0.07, "H211": 0.07}}]}, "end": {"iao_charges": {"H211": 0.35, "Hf97": 1.33, "Hf92": 1.35, "Hf114": 1.35, "La22": 0.84, "O58": -0.74}, "localised orbitals over the valence edge of amorphous La₂O₃": [{"eV": 2.62, "spin": "both", "filling": 1.0, "largest_shares": {"Hf97": 0.18, "Hf114": 0.16, "Hf92": 0.13, "La22": 0.07}}, {"eV": 4.72, "spin": "both", "filling": 0.0, "largest_shares": {"Hf97": 0.18, "Hf92": 0.09, "Hf114": 0.07, "O157": 0.04}}]}}, "ends_in_HSE06": {"start": [{"atom": "H211", "bonds_angstrom": {"Hf97": 2.249, "Hf92": 2.286, "La22": 2.619}, "bond_angles_degrees": [89.1, 92.3, 115.1]}, {"atom": "Hf97", "bonds_angstrom": {"O160": 2.011, "O88": 2.034, "O134": 2.152, "O167": 2.171, "O162": 2.198, "H211": 2.249, "O157": 2.257}}, {"atom": "Hf92", "bonds_angstrom": {"O200": 1.945, "O62": 1.946, "O135": 2.079, "O194": 2.231, "O179": 2.273, "H211": 2.286}}, {"atom": "Hf114", "bonds_angstrom": {"O206": 1.948, "O158": 2.036, "O58": 2.066, "O194": 2.108, "O157": 2.16}}, {"atom": "La22", "bonds_angstrom": {"O200": 2.229, "O61": 2.32, "O80": 2.325, "O85": 2.529, "O88": 2.531, "O131": 2.615, "H211": 2.619, "O134": 2.844}}, {"atom": "O58", "bonds_angstrom": {"Hf114": 2.066, "La30": 2.463, "La35": 2.466, "La17": 2.69}, "bond_angles_degrees": [87.1, 87.7, 96.6, 113.7, 129.5, 147.3]}], "end": [{"atom": "H211", "bonds_angstrom": {"O58": 0.976, "La17": 2.597}, "bond_angles_degrees": [94.9]}, {"atom": "Hf97", "bonds_angstrom": {"O160": 2.021, "O88": 2.069, "O134": 2.15, "O167": 2.187, "O162": 2.196, "O157": 2.37}}, {"atom": "Hf92", "bonds_angstrom": {"O200": 1.958, "O62": 1.961, "O135": 2.139, "O194": 2.218, "O179": 2.29}}, {"atom": "Hf114", "bonds_angstrom": {"O206": 1.994, "O158": 2.041, "O157": 2.063, "O194": 2.143, "O58": 2.36, "O210": 2.493}}, {"atom": "La22", "bonds_angstrom": {"O200": 2.237, "O61": 2.329, "O80": 2.346, "O88": 2.513, "O85": 2.551, "O131": 2.645, "O134": 2.824}}, {"atom": "O58", "bonds_angstrom": {"H211": 0.976, "Hf114": 2.36, "La30": 2.563, "La35": 2.574}, "bond_angles_degrees": [92.9, 94.6, 105.3, 115.9, 120.2, 123.7]}]}, "near_atoms_in_HSE06_angstrom": {"start": {"H211": [-0.8, -1.27, 1.56], "O58": [0.5, 1.25, -0.31], "Hf114": [0.93, 0.55, 1.58], "O62": [-2.29, 1.2, -0.51], "O194": [-1.02, 1.25, 1.98], "O158": [2.46, -0.38, 0.6], "Hf92": [-2.61, 0.02, 1.01], "O193": [-0.33, -1.3, -2.35], "La17": [-1.07, 1.07, -2.49], "La16": [1.84, -2.31, -0.89], "La35": [-0.89, 3.16, 0.4], "O200": [-2.79, -1.52, -0.16], "La30": [2.42, 1.2, -1.85], "O206": [1.7, 2.27, 2.04], "O157": [0.4, -0.32, 3.49], "La22": [-1.92, -3.43, 0.6], "O61": [0.21, -3.88, -0.18], "O43": [0.85, 2.09, -3.37], "O64": [-0.97, 3.58, -1.81], "O88": [-0.25, -3.75, 2.47], "Hf97": [-0.87, -2.18, 3.61], "O210": [3.09, -0.18, 3.29], "Hf128": [4.3, 0.29, 1.39], "O134": [-2.91, -2.14, 2.93]}, "top, those over 0.1 Å from the start": {"H211": [0.0, 0.0, 0.0], "O58": [0.5, 1.08, -0.41], "Hf114": [1.04, 0.34, 1.76], "O194": [-0.9, 1.19, 2.13], "O158": [2.56, -0.35, 0.59], "Hf92": [-2.49, 0.06, 1.02], "La16": [1.77, -2.22, -0.82], "La35": [-0.72, 3.07, 0.43], "O206": [1.62, 2.28, 1.94], "O157": [0.52, -0.69, 3.42], "O88": [-0.18, -3.67, 2.42], "Hf97": [-0.83, -2.33, 3.73], "O134": [-2.82, -2.17, 2.98]}, "end, those over 0.1 Å from the start": {"H211": [0.07, 0.23, -0.63], "O58": [0.52, 1.06, -0.39], "Hf114": [1.01, 0.37, 1.82], "O62": [-2.2, 1.17, -0.56], "O193": [-0.35, -1.1, -2.31], "La17": [-1.14, 1.23, -2.7], "La16": [1.83, -2.27, -0.79], "La30": [2.52, 1.24, -1.98], "O206": [1.63, 2.26, 1.95], "O157": [0.34, -0.2, 3.68], "O43": [0.88, 2.2, -3.39], "O88": [-0.29, -3.85, 2.51], "O210": [2.97, -0.19, 3.26]}}, "other_routes_in_r²SCAN": ["Its top lies 0.29 eV over the given one's.", "Its top lies 0.34 eV over the given one's."], "run_times": ["r²SCAN relaxation in our DFT code (210 atoms): 86 s on 16 vCPUs (AMD EPYC).", "r²SCAN single point with a search for lower states in our DFT code, 4 runs (210 atoms): 409 to 1,064 s each on 16 vCPUs (AMD EPYC, AMD EPYC 9755, Intel Xeon).", "sketches of the reaction's routes from a model of springs: 3 s on 2 vCPUs (AMD EPYC).", "searches for saddles and their ends with a learned potential, and not DFT (210 atoms): 19 s on one shared H100.", "r²SCAN single point in our DFT code, 4 runs (210 atoms): 76 to 168 s each on 16 vCPUs (AMD EPYC, AMD EPYC 9755, Intel Xeon).", "r²SCAN relaxation of a reaction's end in our DFT code, 10 runs (210 atoms): 146 to 765 s each on 16 vCPUs (AMD EPYC, Intel Xeon, Intel Xeon 6975P-C).", "r²SCAN elastic band in our DFT code, 4 runs (210 atoms): 1,183 to 3,395 s each on 16 vCPUs (AMD EPYC, Intel Xeon).", "HSE06 relaxation in our DFT code (210 atoms): 26 s on one H200.", "HSE06 single point with a search for lower states in our DFT code (210 atoms): 53 s on one H200.", "HSE06 relaxation of a reaction's end in our DFT code, 2 runs (210 atoms): 970 to 1,949 s each on 16 vCPUs (Intel Xeon, Intel Xeon 6975P-C).", "HSE06 elastic band in our DFT code (210 atoms): 4,299 s on 32 vCPUs (AMD EPYC).", "HSE06 single point with a search for lower states in our DFT code, 3 runs (210 atoms): 1,341 to 2,833 s each on 32 vCPUs (AMD EPYC, Intel Xeon).", "HISS single point with a search for lower states in our DFT code, 3 runs (210 atoms): 1,466 to 4,556 s each on 32 vCPUs (AMD EPYC, Intel Xeon).", "HISS single point with a search for lower states in our DFT code (210 atoms): 81 s on one H200.", "r²SCAN displacements of hydrogen in our DFT code, 3 runs (210 atoms): 234 to 594 s each on 16 vCPUs (AMD EPYC, Intel Xeon)."]}